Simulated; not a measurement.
{"formula": "AgZnGaF6", "space_group": "P-31c", "property": "large polarons", "method": {"name": "r²SCAN, by Fröhlich's model and Feynman's solution of it, from the band masses, the Born charges and the vibrations at Γ", "program": "dft", "known_error": "In our tests on six simple semiconductors and halides, the electrons' coupling lay within 20% of the value that follows from measurements in five (listed by Devreese, arXiv:cond-mat/0004497) and was half of it in CuCl (whose measured phonon we took from memory), and holes, edges of d or f bands and compounds of Pb, Bi or Po weren't tested."}, "notes": ["Masses are in electron masses, at the polar phonons' energy from each band edge, and α is the Fröhlich coupling. The model leaves out short-range forces, which can trap a carrier whatever its α.", "The remaining notes are on the crystal's structure and ground state.", "r²SCAN puts Cu's and Ag's filled d levels too high, so such a compound's gap is typically 1 to 2 eV too narrow, and can close."], "values": {"electron_frohlich_coupling": 3.69, "electron_polaron_binding_meV": 153, "electron_polaron_mass_m_e": 1.2, "hole_frohlich_coupling": 12.4, "hole_polaron_binding_meV": null, "hole_polaron_mass_m_e": null, "mean_longitudinal_polar_phonon_meV": 39}, "structure": {"cell": {"a": 5.252, "c": 10.24}, "sites": [["Ag", "2b", 0, 0, 0], ["Zn", "2c", "1/3", "2/3", 0.25], ["Ga", "2d", "2/3", "1/3", 0.25], ["F", "12i", 0.019, 0.3823, 0.6467]], "relaxed_in": "r²SCAN", "starting_structure": "a calculated one from the Alexandria database"}, "ground_state": {"method": "r²SCAN", "program": "dft", "energy_above_hull_meV_per_atom": 20, "magnetic_order": "none"}, "notes_on_the_results": {"notes": ["ε∞ is 2.34 and ε₀ is 6.20, and 1/ε∞ − 1/ε₀, as a mean over directions, is 0.266. The longitudinal polar modes that screen most lie between 13 and 66 meV. One mean stands for them only roughly.", "Electrons, at Γ: the conductivity mass is 0.50, and α uses ⟨√m⟩² = 0.50. Summed over the polar modes, α is 3.69, and with a mean phonon of 39 meV the length √(ħ/2mω) is 13.9 Å. The polaron is bound by 153 meV, and its mass is 1.2.", "Holes, at Γ: the conductivity mass is 4.8, and α uses ⟨√m⟩² = 5.7, over 2 bands. Summed over the polar modes, α is 12.39, and with a mean phonon of 40 meV the length √(ħ/2mω) is 4.1 Å. The polaron is bound by 761 meV, and its mass is 1800. With the band's anisotropy, the coupling adds to the polaron's mass, to first order, as α = 13.74 would in a round band. The bands' mixing, which is left out, would make the polaron heavier. By direction and band, the masses run from about 1.8 to 55 or more, so one mass stands for them only roughly. The polaron's binding and mass count as no value, since so strongly coupled a carrier may well trap itself and hop, which a large polaron's model doesn't describe. Many carriers would lie further from the edge than the band was followed, so the conductivity mass and the polaron's mass are rough. At 0.72 Å⁻¹ from this edge the band is still within 0.02 eV of it, so these carriers' values are rough.", "Each band within 0.12 eV of an edge is calculated out to 0.4 Å⁻¹ from it, and interpolated smoothly between the calculated directions. The conductivity mass is from the carriers' mean squared speed in those bands, by Boltzmann's weights. Their kT is set to two fifths of the phonons' energy, so that a parabolic band's current would be carried at that energy.", "For the coupling and the range of masses, a band is taken as a parabola in each direction, which understates α and the polaron's mass where it flattens further out. Where it doesn't reach the phonons' energy, the parabola is fitted where it comes nearest to that, and is rough. In the coupling, a split-off band counts by its Boltzmann factor at 300 K, or is left out if it's over 0.04 eV away and flat in some direction. A polaron's mass is the conductivity mass times the factor that Feynman's whole solution gives for the ellipsoid that best fits its band."]}, "run_times": {"this_property": ["r²SCAN DFPT Γ-point phonons, permittivity and Born charges with their ground state (18 atoms, 75 k-points, further k-points of its own for the field's response): 47 s on 16 vCPUs (Intel Xeon).", "r²SCAN single point with band energies (18 atoms, 48 k-points, bands at 56 k-points): 7 s on 16 vCPUs (Intel Xeon).", "r²SCAN single point with band energies, 3 runs (18 atoms, 48 k-points): from 10 s (bands at 7 k-points) to 23 s (bands at 33 k-points) on 4 vCPUs (Intel Xeon), summing to 52 s.", "Together these used 18 vCPU-minutes."]}}